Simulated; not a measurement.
{"formula": "CoNiIrGa", "space_group": "F-43m", "property": "plasma frequency and Fermi velocity", "method": {"name": "r²SCAN", "program": "The DFT code and BoltzTraP2 26.3.1", "known_error": "In our tests on 28 metals, its plasma frequencies missed the measured ones by 13% in the median and were mostly too high, most of all in the magnets Fe and FeSn, at 1.7 and 2.6 times the measured."}, "notes": ["BoltzTraP2 interpolated the bands from 145 irreducible k-points. The sums over the Fermi surface are at 300 K, without spin–orbit coupling. The plasma frequency is Drude's, unscreened. All electrons are taken to have one mean free path λ, which isn't calculated. Correlations that make electrons heavier are left out.", "These are the figures of the magnetic order that is given, and can change much with that order.", "The remaining notes are on the crystal's structure and ground state.", "r²SCAN puts the magnetic metals Cr, Fe and Co too low in energy beside many of their compounds, so one that has been made can seem unstable, most of all where that element is among its competing phases.", "r²SCAN can give a metal moments that are too large, or that the real one lacks, and can choose the wrong order."], "values": {"plasma_frequency_eV": 5.11, "rms_fermi_velocity_1e5_m_per_s": 4.97, "resistivity_times_mean_free_path_1e-16_ohm_m2": 12.6, "spin_polarisation_of_current_percent": 84}, "structure": {"cell": {"a": 5.845}, "sites": [["Co", "4a", 0, 0, 0], ["Ni", "4c", 0.25, 0.25, 0.25], ["Ir", "4b", 0.5, 0.5, 0.5], ["Ga", "4d", 0.75, 0.75, 0.75]], "relaxed_in": "r²SCAN", "starting_structure": "a calculated one from the Open Quantum Materials Database"}, "ground_state": {"method": "r²SCAN", "program": "dft", "energy_above_hull_meV_per_atom": 70, "magnetic_order": "ferromagnetic"}, "notes_on_the_results": {"notes": ["The mean plasma frequency is 4.90 eV for the majority spin and 1.46 eV for the minority spin, which add in squares. In these sums the two spins have 0.17 and 0.33 states per eV and atom, with root-mean-square velocities of 8.17 and 1.75 × 10⁵ m/s. With one relaxation time, the current's spin polarisation is 84%, in favour of the majority spin."]}, "run_times": {"this_property": ["r²SCAN single point with band energies, 3 runs (4 atoms, 16×16×16 k-mesh, spin-polarised): from 33 s (bands at 56 k-points) to 90 s (bands at 320 k-points) on 4 vCPUs (Intel Xeon), summing to 2.6 min.", "BoltzTraP2, band interpolation and Boltzmann transport, 2 runs (4 atoms, 9 bands): 31 s (145 irreducible k-points) and 34 s (56 irreducible k-points) on 4 vCPUs (AMD EPYC).", "Together these used 15 vCPU-minutes."]}}